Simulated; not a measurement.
{"formula": "IrIBr6", "space_group": "C2/m", "property": "Bader charges", "method": {"name": "r²SCAN+rVV10, with Bader's analysis of the density", "program": "our DFT code", "known_error": "In our tests on over 100 crystals, our DFT code's and VASP's mean charges of an element differed by 0.01 e in the median, and by about 0.3 e at most, in perchlorates, where our DFT code's match a calculation with all the electrons."}, "notes": ["A Bader charge is not an oxidation state: in a salt it's usually smaller, and in an alloy it also counts how the atoms share the space.", "Our own script averages the atoms' charges, and gives any maximum of the density on a bond between two like atoms of a non-metal or metalloid to those atoms.", "Electrons between the atoms, as in an electride, count as an atom's unless the density has a maximum there.", "The values leave out spin–orbit coupling."], "caution": "The crystal's structure or ground state is in some doubt; see the notes after the results.", "values": {"mean_charges_e": {"Ir": 0.8, "I": 0.33, "Br": -0.19}, "mean_basin_volumes_Å3": {"Ir": 15.6, "I": 40.7, "Br": 31.5}}, "structure": {"cell": {"a": 6.146, "b": 11.037, "c": 8.071, "beta": 88.87}, "sites": [["Ir", "2a", 0, 0, 0], ["I", "2c", 0, 0, 0.5], ["Br", "4i", 0.2679, 0, 0.766], ["Br", "8j", 0.2108, 0.156, 0.1415]], "relaxed_in": "r²SCAN+rVV10", "starting_structure": "a calculated one from the Alexandria database"}, "ground_state": {"method": "r²SCAN+rVV10", "program": "our DFT code", "energy_above_hull_meV_per_atom": 105, "magnetic_order": "none"}, "notes_on_the_results": {"notes": ["The basins leave out 10% of the cell, where the density is under 0.001 electrons per bohr³.", "The remaining notes are on the crystal's structure and ground state.", "In our runs, under 1% of the halogen-rich crystals that began from a measured structure were metals without moments. So the real crystal may distort, split its valences or take moments, and have a gap, though HSE06 seldom opened one in such a metal's own structure."]}, "run_times": {"this_property": ["Our DFT code, r²SCAN+rVV10 single point with Bader charges (8 atoms, 384 k-points): 25 s on 16 vCPUs (Intel Xeon)."]}}